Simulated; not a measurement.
{"formula": "Ni5Rh4", "space_group": "I4/mmm", "property": "Bader charges", "method": {"name": "r²SCAN, with Bader's analysis of the density", "program": "our DFT code", "known_error": "In our tests on over 100 crystals, our DFT code's and VASP's mean charges of an element differed by 0.01 e in the median, and by about 0.3 e at most, in perchlorates, where our DFT code's match a calculation with all the electrons."}, "notes": ["A Bader charge is not an oxidation state: in a salt it's usually smaller, and in an alloy it also counts how the atoms share the space.", "Our own script averages the atoms' charges, and gives any maximum of the density on a bond between two like atoms of a non-metal or metalloid to those atoms.", "Electrons between the atoms, as in an electride, count as an atom's unless the density has a maximum there.", "The remaining notes are on the crystal's structure and ground state.", "r²SCAN can give a metal moments that are too large, or that the real one lacks, and can choose the wrong order."], "caution": "The crystal's structure or ground state is in some doubt; see the notes after the results.", "values": {"mean_charges_e": {"Ni": 0.14, "Rh": -0.17}, "mean_basin_volumes_Å3": {"Ni": 10.7, "Rh": 14.2}}, "structure": {"cell": {"a": 7.739, "c": 3.678}, "sites": [["Ni", "2a", 0, 0, 0], ["Ni", "8h", 0.3351, 0.3351, 0], ["Rh", "8i", 0.326, 0, 0]], "relaxed_in": "r²SCAN", "starting_structure": "a calculated one from the Alexandria database"}, "ground_state": {"method": "r²SCAN", "program": "our DFT code", "energy_above_hull_meV_per_atom": 29, "magnetic_order": "ferromagnetic"}, "notes_on_the_results": {"notes": ["The remaining notes are on the crystal's structure and ground state.", "The ground state leaves out spin–orbit coupling, which is strong on Rh, and can change or remove the moments, and with them the order and any gap."]}, "run_times": {"this_property": ["Our DFT code, r²SCAN single point with Bader charges (9 atoms, 1,029 k-points, spin-polarised): 30 s on 16 vCPUs (Intel Xeon)."]}}